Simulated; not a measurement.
{"formula": "Rh3Al5", "space_group": "Cmmm", "property": "orbital make-up of the electronic states", "method": {"name": "r²SCAN, with Löwdin's projections of the states", "program": "our DFT code", "known_error": "In our tests on 61 crystals, our DFT code and VASP agreed within 0.05 eV on a centre and 1 point on a share nine times in ten, but another choice of orbitals often changes a share by 10 to 60% of itself, and typically moves a centre by 0.1 eV, or by 0.3 for an early metal's d and 0.7 for a metal's p."}, "notes": ["Our DFT code projects the states on free atoms' orbitals, made orthogonal by Löwdin's method, and our own script averages over energy, so counts and shares are approximate.", "A shell's centre is the mean energy of the middle 80% of its filled states, over all its element's atoms, and its marks are the means around their 10% and 90% points. Its count includes its share of the bonds, so a formally empty shell has one too.", "Energies are from the Fermi level, and states are counted down to −12 eV, or −17 for Al 3p. A shell may have gaps between its marks, so its centre is a mean and needn't be a level. Weight in a distant band can pull a mark far out, and the centre too.", "Densities of states are of both spins, and are converged to about 5%, except beside narrow peaks and in dips. Those at the Fermi level are averaged over about 0.1 eV, so beside a steep edge they take in its tail.", "The rest of the states lies in shells that aren't named, such as most elements' outer s, or in no orbital, as between the atoms. Most metals' empty p shells aren't projected on, so their neighbours' counts and shares take in part of that weight."], "structure": {"cell": {"a": 7.383, "b": 7.436, "c": 4.042}, "sites": [["Rh", "2a", 0, 0, 0], ["Rh", "4h", 0.299, 0, 0.5], ["Al", "2b", 0.5, 0, 0], ["Al", "4e", 0.25, 0.25, 0], ["Al", "4j", 0, 0.2068, 0.5]], "relaxed_in": "r²SCAN", "starting_structure": "a calculated one from the Alexandria database"}, "values": {"filled_shells": {"Rh 4d": {"electrons_per_atom": 8.5, "centre_eV": -3.4, "lower_mark_eV": -5.6, "upper_mark_eV": -1.7}, "Al 3p": {"electrons_per_atom": 2.1, "centre_eV": -4.73, "lower_mark_eV": -8.7, "upper_mark_eV": -1.2}}, "states_at_the_fermi_level_per_eV_per_atom": 0.35, "mean_states_per_eV_per_atom_in_ranges_from_the_fermi_level": {"−1.5 to 0 eV": 0.28, "−0.3 to 0 eV": 0.3, "0 to 0.3 eV": 0.37, "0 to 1.5 eV": 0.31}, "shares_at_the_fermi_level_percent": {"Rh 4d": 49, "Al 3p": 41, "the rest": 11}, "states_at_the_fermi_level_per_eV_per_atom_of_its_element": {"Rh 4d": 0.45, "Al 3p": 0.23}}, "ground_state": {"method": "r²SCAN", "program": "our DFT code", "energy_above_hull_meV_per_atom": 106, "magnetic_order": "none"}, "notes_on_the_results": {"notes": ["Within 1.5 eV of the Fermi level the density of states, per eV and atom and averaged over about 0.1 eV, is highest (0.48) at the lower end of that range. Within 1.5 eV of the Fermi level it is lowest (0.21) at +1.40 eV.", "The remaining notes are on the crystal's structure and ground state.", "Another structure of this formula, one built by analogy in space group P-1, lies 84 meV per atom below the crystal."]}, "run_times": {"this_property": ["Our DFT code, r²SCAN single point with density of states (8 atoms, 441 k-points, 2,704-point k-mesh for the density of states): 15 s on 16 vCPUs (AMD EPYC)."]}}